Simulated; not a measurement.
{"formula": "LaNiPdSbAs", "space_group": "P4/nmm", "property": "optical response and colour of a metal", "method": {"name": "r²SCAN", "program": "dft", "known_error": "In our tests on 21 metals, its reflectance near 633 nm missed the measured one by 4 percentage points in the median, but by 19 to 28 in copper, TiN and AuAl₂, and in an earlier test by 38 in VN."}, "notes": ["The spectrum is that of independent particles, without local fields or spin–orbit coupling. The free electrons' damping isn't calculated, but taken as 0.1 eV. The transitions between bands are smeared by 0.1 eV, and their lifetimes, which would smooth peaks and dips, are left out.", "A reflectance is a flat surface's at normal incidence, and the colour is that of its mirror reflection in daylight. They and ε are means over polarisations. The film is free-standing and has that mean ε, and the sunlight is AM1.5G. The sphere is far smaller than the wavelength, and a value for a range is a mean over photon energy.", "r²SCAN misplaces the f levels of La, so the transitions from or to them are unreliable.", "The lowest plasmon is taken as the first energy at which ε₁ rises through zero with an ε₂ under 2, or under 5 if that zero is sharp. The strongest peak of energy loss can lie far higher. Over 8 eV ε₁ often grazes zero, so the plasmon can be many eV wide, and another zero could have counted. Its energy hasn't been tested against measurement."], "structure": {"origin_choice": 2, "cell": {"a": 4.471, "c": 9.908}, "sites": [["La", "2c", 0.25, 0.25, 0.2345], ["Ni", "2c", 0.25, 0.25, 0.6264], ["Pd", "2a", 0.75, 0.25, 0], ["Sb", "2b", 0.75, 0.25, 0.5], ["As", "2c", 0.25, 0.25, 0.8618]], "relaxed_in": "r²SCAN", "starting_structure": "a calculated one from the Open Quantum Materials Database"}, "values": {"unscreened_plasma_energy_of_free_electrons_eV": 3.62, "least_unscreened_plasma_energy_over_polarisations_eV": 3.35, "polarisation_of_plasmon_and_onset": "across c", "lowest_plasmon_eV": 14.31, "interband_onset_eV": null, "reflectance_percent": {"450 nm": 43, "550 nm": 47, "633 nm": 48, "650 nm": 48}, "permittivity_at_633_nm": {"ε1": 1.3, "ε2": 16}, "interband_ε2": {"0.5 eV": 73, "0.75 eV": 37, "1 eV": 21, "1.25 eV": 14, "1.5 eV": 16, "2 eV": 15, "3 eV": 12, "5 eV": 8.0}, "colour_CIELAB": {"L*": 74, "a*": 0, "b*": 3, "C*": 3}, "sunlight_absorbed_by_an_opaque_piece_percent": 47, "daylight_through_a_10_nm_film_percent": 31, "width_of_hyperbolic_range_eV": 0.0, "absorption_of_a_small_sphere_in_water_um2_per_um3": {"400 to 700 nm": 16, "700 to 1350 nm": 7.7}, "mean_interband_ε2_from_800_to_2500_nm": 29}, "ground_state": {"method": "r²SCAN", "program": "dft", "energy_above_hull_meV_per_atom": 50, "magnetic_order": "none"}, "notes_on_the_results": {"notes": ["The free electrons' plasma energy is 3.62 eV (3.7 across c and 3.3 along c). The plasmon is given for light polarised across c, where the crystal conducts best. That polarisation's ε₁ first rises through zero at 1.30 eV, but with an ε₂ of 16 that is too damped to count as a plasmon. The lowest zero that is sharp, or has little loss, is the plasmon at 14.31 eV.", "For light polarised across c, the ε₂ of the transitions between bands is already over 1 at 0.3 eV, the lowest energy that is looked at, so no onset is given. A clear window, in which it stays under 1 just above the plasmon, is looked for only where the plasmon lies under 5 eV.", "At 633 nm, by axis, ε is −0.36 + 18i across c and 4.7 + 11i along c. Depending on the polarisation, it reflects 52% across c and 38% along c, a contrast of 14 points.", "The absorption of a small sphere of it in water has no strong, clear peak between 0.5 and 5 eV, but rises to 54 μm² per μm³ by 5 eV. The sphere's plasmon needs ε₁ near −3.5 and a small ε₂.", "From 3.87 eV to 5.19 eV, ε₁ is negative for one polarisation and positive for another, and that is the widest of several such stretches. But to count as hyperbolic it has to be larger in size than ε₂ in both, and no such range is 0.05 eV wide. Within that stretch it comes nearest at 4.32 eV, where ε is −2.1 + 9.8i across c and 1.8 + 8.1i along c."]}, "run_times": {"this_property": ["r²SCAN single point with independent-particle optics (10 atoms, 294 k-points, 147-point k-mesh for the optics, 180 bands, k·p interpolation between the k-points): 3.0 min on 4 vCPUs (Intel Xeon)."]}}